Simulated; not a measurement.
{"formula": "GdFe2", "space_group": "Fd-3m", "property": "relaxed structure and ground state", "method": {"name": "PBEsol", "program": "dft", "in_general": "The crystal is relaxed with density functional theory in a plane-wave PAW code, using PBEsol, a GGA functional, with spin. DFT starts from a learned potential's guess (PET-MAD or PET-OMat) where that lies near the starting structure, and from the starting structure too where the guess goes far. A few collinear magnetic orders are tried wherever a moment survives, and the relaxation keeps the starting symmetry unless such an order lowers it. All this is at 0 K, for perfectly ordered crystals, without zero-point energy, spin–orbit coupling, a Hubbard U or long-range dispersion forces."}, "values": {"volume_Å3_per_atom": 15.02, "density_g_per_cm3": 9.91, "formation_energy_eV_per_atom": -0.066, "band_gap_eV": 0.0, "magnetic_order": "ferrimagnetic", "net_spin_moment_μB_per_formula_unit": 4.1, "largest_atomic_spin_moment_μB": 7.2}, "structure": {"origin_choice": 2, "cell": {"a": 7.117}, "sites": [["Gd", "8a", 0.125, 0.125, 0.125], ["Fe", "16d", 0.5, 0.5, 0.5]], "relaxed_in": "PBEsol", "starting_structure": "a calculated one from the Materials Project", "before_relaxation": {"space_group": "Fd-3m", "origin_choice": 2, "cell": {"a": 7.38}, "sites": [["Gd", "8a", 0.125, 0.125, 0.125], ["Fe", "16d", 0.5, 0.5, 0.5]]}}, "notes_on_the_results": {"notes": ["Relaxed GdFe₂: space group Fd-3m, 6 atoms in the primitive cell, 15.02 Å³ per atom, 9.91 g/cm³", "Neighbours: Gd has 12 Fe at 2.95 Å and 4 Gd at 3.08 Å. Fe has 6 Fe at 2.52 Å and 6 Gd at 2.95 Å [icosahedron].", "Formation energy: −0.066 eV per atom, from hcp Gd (space group P6_3/mmc, antiferromagnetic in PBEsol, unlike the real metal) and hcp Fe (space group P6_3/mmc, antiferromagnetic in PBEsol, unlike the real metal; PBEsol puts this form 37 meV per atom lower than bcc Fe).", "Magnetism: ferrimagnetic, with a net moment of 4.10 μB per formula unit (μ₀M = 1.060 T). Spins are parallel out to 2.52 Å, and opposed in all of the Fe–Gd pairs at 2.95 Å and in none of the Gd–Gd pairs at 3.08 Å. The moments within atomic spheres, whose radii are about 0.4 of each atom's shortest bond and so grow with it, are Gd 7.20, Fe −1.77 μB.", "This is the lowest state found from 17 collinear starts. On the structure relaxed from parallel spins, rougher runs with fewer k-points give the states these energies in meV per Gd or Fe atom, by the share of pairs that are opposed: this order (none of Fe–Fe at 2.52 Å, none of Gd–Gd at 3.08 Å and all of Fe–Gd at 2.95 Å), −86; none of Fe–Fe at 2.52 Å, all of Gd–Gd at 3.08 Å and half of Fe–Gd at 2.95 Å, −41; parallel, 0. With the full k-points, and relaxed only where that promised a gain, this state lies 86 meV per Gd or Fe atom below parallel spins. Relaxing this order promised next to no gain, so its structure is the one to which the parallel start relaxed. The list leaves out further states, from +18.8 up.", "Band gap (PBEsol): none, so it is a metal. The density of states at the Fermi level, averaged over about 0.1 eV, is 0.92 per eV per atom. Its spin polarisation is 5%, in favour of the minority spin."]}, "run_times": {"this_calculation": ["PBEsol single point, 17 runs (spin-polarised): from 4 s (6 atoms, 7×7×7 k-mesh, light settings) to 34 s (12 atoms, 216 k-points, light settings) on 4 vCPUs (AMD EPYC), summing to 3.2 min.", "PBEsol single point, 2 runs (12 atoms, spin-polarised): 15 s (216 k-points, light settings) and 23 s (490 k-points) on 16 vCPUs.", "PBEsol relaxation (6 atoms, 432 k-points, spin-polarised, 5 steps): 15 s on 4 vCPUs (AMD EPYC).", "PBEsol relaxation (12 atoms, 216 k-points, spin-polarised, 6 steps): 23 s on 16 vCPUs (Intel Xeon).", "PBEsol single point, 6 runs (spin-polarised, light settings): from 12 s (6 atoms, 7×7×7 k-mesh) to 2.4 min (12 atoms, 216 k-points) on 4 vCPUs (AMD EPYC), summing to 4.9 min.", "PBEsol single point (12 atoms, 216 k-points, spin-polarised, light settings): 94 s on 16 vCPUs (AMD EPYC).", "PBEsol single point with band energies (6 atoms, 1,024 k-points, bands at 96 k-points, spin-polarised): 9 s on 4 vCPUs (AMD EPYC).", "Together these used 75 vCPU-minutes."]}}